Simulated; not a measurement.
{"formula": "PtSnS", "space_group": "Pca2_1", "property": "shifts of the vibrations at Γ with pressure", "method": {"name": "harmonic modes at Γ, from force constants by perturbation theory in r²SCAN, in cells with 2% less and more volume, with the shape and atoms relaxed", "program": "The DFT code, with our own scripts for the modes and their slopes", "known_error": "In our tests on 14 insulators without moments, half of 62 measured slopes, all under 10 cm⁻¹ per GPa, were met within 0.4, and nine in ten within 1.1."}, "notes": ["A Grüneisen parameter is −d ln ν/d ln V, and a slope is that times the frequency over the bulk modulus, both at zero pressure and 0 K.", "In our tests, two codes' Grüneisen parameters differed by up to 0.15 for lines above 170 cm⁻¹, and mostly by up to 0.4 for those from 90 to 150, and none under 90 was compared. For a line near 90 cm⁻¹ that pressure softens fast, they were −5.9 and −4.4.", "Polar modes are taken at their transverse frequencies.", "The values leave out spin–orbit coupling."], "structure": {"cell": {"a": 6.165, "b": 6.174, "c": 6.144}, "sites": [["Pt", "4a", 0.0072, 0.2359, 0], ["Sn", "4a", 0.1163, 0.6334, 0.1131], ["S", "4a", 0.1196, 0.1277, 0.3787]], "relaxed_in": "r²SCAN", "starting_structure": "a calculated one from the Open Quantum Materials Database"}, "values": {"highest_mode_slope_cm-1_per_GPa": 3.4, "highest_mode_gruneisen_parameter": 1.3, "least_gruneisen_parameter_of_modes_from_50_cm-1": 0.7, "modes": [{"frequency_cm-1": 88, "symmetry": "B2", "allowed_in": "Raman and infrared", "gruneisen_parameter": 0.9, "slope_cm-1_per_GPa": 0.6, "kinetic_energy_and_motion": "Pt 58%, Sn 39%"}, {"frequency_cm-1": 88, "symmetry": "A1", "allowed_in": "Raman and infrared", "gruneisen_parameter": 0.9, "slope_cm-1_per_GPa": 0.6, "kinetic_energy_and_motion": "Pt 58%, Sn 39%"}, {"frequency_cm-1": 91, "symmetry": "A2", "allowed_in": "Raman", "gruneisen_parameter": 1.1, "slope_cm-1_per_GPa": 0.8, "kinetic_energy_and_motion": "Pt 54%, Sn 42%"}, {"frequency_cm-1": 92, "symmetry": "B1", "allowed_in": "Raman and infrared", "gruneisen_parameter": 0.7, "slope_cm-1_per_GPa": 0.5, "kinetic_energy_and_motion": "Pt 57%, Sn 39%"}, {"frequency_cm-1": 95, "symmetry": "A2", "allowed_in": "Raman", "gruneisen_parameter": 1.0, "slope_cm-1_per_GPa": 0.8, "kinetic_energy_and_motion": "Pt 67%, Sn 31%"}, {"frequency_cm-1": 100, "symmetry": "A2", "allowed_in": "Raman", "gruneisen_parameter": 0.9, "slope_cm-1_per_GPa": 0.7, "kinetic_energy_and_motion": "Pt 70%, Sn 27%"}, {"frequency_cm-1": 125, "symmetry": "A1", "allowed_in": "Raman and infrared", "gruneisen_parameter": 1.2, "slope_cm-1_per_GPa": 1.2, "kinetic_energy_and_motion": "Pt 58%, Sn 40%"}, {"frequency_cm-1": 127, "symmetry": "B2", "allowed_in": "Raman and infrared", "gruneisen_parameter": 1.3, "slope_cm-1_per_GPa": 1.3, "kinetic_energy_and_motion": "Pt 80%, Sn 19%"}, {"frequency_cm-1": 128, "symmetry": "B1", "allowed_in": "Raman and infrared", "gruneisen_parameter": 1.4, "slope_cm-1_per_GPa": 1.4, "kinetic_energy_and_motion": "Pt 89%"}, {"frequency_cm-1": 150, "symmetry": "A2", "allowed_in": "Raman", "gruneisen_parameter": 1.2, "slope_cm-1_per_GPa": 1.4, "kinetic_energy_and_motion": "Sn 49%, Pt 48%"}, {"frequency_cm-1": 152, "symmetry": "B2", "allowed_in": "Raman and infrared", "gruneisen_parameter": 1.2, "slope_cm-1_per_GPa": 1.5, "kinetic_energy_and_motion": "Sn 53%, Pt 44%"}, {"frequency_cm-1": 153, "symmetry": "A1", "allowed_in": "Raman and infrared", "gruneisen_parameter": 1.5, "slope_cm-1_per_GPa": 1.8, "kinetic_energy_and_motion": "Pt 64%, Sn 34%"}, {"frequency_cm-1": 155, "symmetry": "B1", "allowed_in": "Raman and infrared", "gruneisen_parameter": 1.1, "slope_cm-1_per_GPa": 1.4, "kinetic_energy_and_motion": "Sn 57%, Pt 40%"}, {"frequency_cm-1": 173, "symmetry": "A1", "allowed_in": "Raman and infrared", "gruneisen_parameter": 1.58, "slope_cm-1_per_GPa": 2.2, "kinetic_energy_and_motion": "Sn 72%, Pt 19%"}, {"frequency_cm-1": 175, "symmetry": "B1", "allowed_in": "Raman and infrared", "gruneisen_parameter": 1.58, "slope_cm-1_per_GPa": 2.2, "kinetic_energy_and_motion": "Sn 73%, Pt 21%"}, {"frequency_cm-1": 180, "symmetry": "A1", "allowed_in": "Raman and infrared", "gruneisen_parameter": 1.65, "slope_cm-1_per_GPa": 2.4, "kinetic_energy_and_motion": "Sn 69%, Pt 25%"}, {"frequency_cm-1": 184, "symmetry": "B2", "allowed_in": "Raman and infrared", "gruneisen_parameter": 1.59, "slope_cm-1_per_GPa": 2.3, "kinetic_energy_and_motion": "Sn 75%, Pt 22%"}, {"frequency_cm-1": 187, "symmetry": "A2", "allowed_in": "Raman", "gruneisen_parameter": 1.6, "slope_cm-1_per_GPa": 2.4, "kinetic_energy_and_motion": "Sn 68%, Pt 27%"}, {"frequency_cm-1": 208, "symmetry": "B2", "allowed_in": "Raman and infrared", "gruneisen_parameter": 1.38, "slope_cm-1_per_GPa": 2.3, "kinetic_energy_and_motion": "Sn 69%, Pt 30%"}, {"frequency_cm-1": 209, "symmetry": "B1", "allowed_in": "Raman and infrared", "gruneisen_parameter": 1.51, "slope_cm-1_per_GPa": 2.5, "kinetic_energy_and_motion": "Sn 78%, Pt 21%"}, {"frequency_cm-1": 211, "symmetry": "A2", "allowed_in": "Raman", "gruneisen_parameter": 1.47, "slope_cm-1_per_GPa": 2.5, "kinetic_energy_and_motion": "Sn 73%, Pt 26%"}, {"frequency_cm-1": 248, "symmetry": "A1", "allowed_in": "Raman and infrared", "gruneisen_parameter": 2.76, "slope_cm-1_per_GPa": 5.4, "kinetic_energy_and_motion": "S 85%; stretches Pt–S"}, {"frequency_cm-1": 262, "symmetry": "A1", "allowed_in": "Raman and infrared", "gruneisen_parameter": 2.54, "slope_cm-1_per_GPa": 5.3, "kinetic_energy_and_motion": "S 90%; stretches Pt–S"}, {"frequency_cm-1": 262, "symmetry": "B2", "allowed_in": "Raman and infrared", "gruneisen_parameter": 2.59, "slope_cm-1_per_GPa": 5.4, "kinetic_energy_and_motion": "S 94%; stretches Pt–S"}, {"frequency_cm-1": 262, "symmetry": "B1", "allowed_in": "Raman and infrared", "gruneisen_parameter": 2.54, "slope_cm-1_per_GPa": 5.3, "kinetic_energy_and_motion": "S 85%; stretches Pt–S"}, {"frequency_cm-1": 270, "symmetry": "A2", "allowed_in": "Raman", "gruneisen_parameter": 2.51, "slope_cm-1_per_GPa": 5.4, "kinetic_energy_and_motion": "S 94%; stretches Pt–S"}, {"frequency_cm-1": 287, "symmetry": "A2", "allowed_in": "Raman", "gruneisen_parameter": 2.42, "slope_cm-1_per_GPa": 5.5, "kinetic_energy_and_motion": "S 97%; stretches Pt–S"}, {"frequency_cm-1": 290, "symmetry": "B2", "allowed_in": "Raman and infrared", "gruneisen_parameter": 2.36, "slope_cm-1_per_GPa": 5.4, "kinetic_energy_and_motion": "S 93%; stretches Pt–S"}, {"frequency_cm-1": 290, "symmetry": "B1", "allowed_in": "Raman and infrared", "gruneisen_parameter": 2.32, "slope_cm-1_per_GPa": 5.3, "kinetic_energy_and_motion": "S 96%; stretches Pt–S"}, {"frequency_cm-1": 313, "symmetry": "A1", "allowed_in": "Raman and infrared", "gruneisen_parameter": 1.13, "slope_cm-1_per_GPa": 2.8, "kinetic_energy_and_motion": "S 94%; stretches Sn–S"}, {"frequency_cm-1": 327, "symmetry": "B2", "allowed_in": "Raman and infrared", "gruneisen_parameter": 1.24, "slope_cm-1_per_GPa": 3.2, "kinetic_energy_and_motion": "S 93%; stretches Sn–S"}, {"frequency_cm-1": 329, "symmetry": "A2", "allowed_in": "Raman", "gruneisen_parameter": 1.24, "slope_cm-1_per_GPa": 3.2, "kinetic_energy_and_motion": "S 92%; stretches Sn–S"}, {"frequency_cm-1": 330, "symmetry": "B1", "allowed_in": "Raman and infrared", "gruneisen_parameter": 1.3, "slope_cm-1_per_GPa": 3.4, "kinetic_energy_and_motion": "S 94%; stretches Sn–S"}], "bulk_modulus_GPa": 126, "percent_change_of_axes_for_1_percent_of_volume": {"a": 0.34, "b": 0.32, "c": 0.34}}, "ground_state": {"method": "r²SCAN", "program": "dft", "energy_above_hull_meV_per_atom": 0, "magnetic_order": "none"}, "notes_on_the_results": {"notes": ["A separate calculation of its harmonic spectrum, by frozen waves, found no imaginary mode at its own wavevectors.", "The remaining notes are on the crystal's structure and ground state.", "At its size, the gap in r²SCAN is typically 20 to 40% too narrow, by our tests, and can be under half the real one."]}, "run_times": {"this_property": ["r²SCAN relaxation in a fixed cell, 6 runs (12 atoms, 200 k-points): from 11 s (1 step) to 28 s (4 steps) on 16 vCPUs (AMD EPYC), summing to 2.0 min.", "r²SCAN DFPT Γ-point phonons with their ground state, 3 runs (12 atoms, 96 k-points): 32 s to 2.1 min each on 16 vCPUs, summing to 4.1 min.", "Together these used 98 vCPU-minutes."]}}